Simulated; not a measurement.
{"material": "amorphous Si₀.₈Ga₀.₂O₁.₉ on 4H-SiC", "family": "amorphous insulators on GaN and silicon carbide", "design": {"channel": "4H-SiC", "host": "Si", "guest": "Ga", "share": 0.2, "nitrogen": 0}, "what": "one periodic stack of amorphous Si₀.₈Ga₀.₂O₁.₉ and 4H-SiC(0001), with two interfaces", "formula": "Ga8C120H24O88Si152", "method": "Quenched from the melt with the learned potential PET-MAD, and partly relaxed in r²SCAN with the channel's inner planes held. The barriers use this stack's line-up, HSE06 edges for the channel, and dielectric-dependent PBE0 edges for the vibrating glass. The channel is two mirrored halves, whose backs are capped with hydrogen and face each other across a gap.", "check_against_measurements": {"summary": "Barriers for holes were compared with 18 photoemission values from three groups, mostly of simple oxides on GaN. A change of insulator within one group's values was 0.63 eV off, against 1.03 eV for predicting no change, but among the metal oxides alone it was hardly better than predicting no change. Barriers for electrons failed the same check (1.6 eV off, no better than no change), and oxynitrides, the interface's own dipole and the other properties are unchecked.", "properties": {"barrier for holes": {"bar": "missed, with an error in a change of 0.63 eV, where 0.5 was allowed and predicting no change gives 1.03", "least_change_taken_as_resolved": "0.65 eV"}}, "failed": {"barrier for electrons": "an error in a change of 1.63 eV, against a bar of 0.50 and 1.60 for predicting no change"}}, "known_limit": "Against 12 measured cases on GaN and SiC, ten of this method's conduction edges were within about 0.8 eV, as often high as low. MgO's was about 3 eV too low, and that of an oxide of Al and Ti 1.5 eV too high. So a change in the barrier for electrons between insulators was no better than predicting none.", "caveats": ["By our own rule, a cell is partly crystallised if its cations' strongest Bragg peak is over half a perfect crystal's. Glassy ones have 0.15 to 0.4 of it, and some lie between.", "The hybrid's gaps of these glasses can miss those of real films by about 2 eV either way. Silica's is 9.9 eV against a measured 8.9 (Afanas'ev and Stesmans, 2000), and MgO's barriers on GaN are 2.3 eV for holes and 0.1 for electrons, against a measured 1.2 and 2.8 (Supardan and colleagues, 2019)."], "against_photoemission": "This very pair wasn't compared. In the check's SiO₂ on 4H-SiC, the insulator's conduction edge over the channel's valence edge is 0.13 eV above one group's measured value, and the barrier for holes is 0.88 eV above one group's measured value. This design may miss by another amount.", "quench_ps": 13.8, "partly_crystallised": false, "strongest_bragg_peak_of_the_cations": 0.189, "barriers_ev": {"electrons": 1.852, "holes": 3.229}, "r2scan_gap_at_one_k_point_ev": 2.992, "largest_force_left_ev_angstrom": 0.05, "structure_from_learned_potential": {"lattice_angstrom": [[9.228, 5.328, 0.0], [-9.228, 5.328, 0.0], [0.0, 0.0, 46.775]], "sites_fractional": [["Si", 0.9972, 0.4983, 0.5842], ["Si", 0.1752, 0.8411, 0.5849], ["Si", 0.0021, 0.0028, 0.5858], ["Si", 0.1677, 0.3378, 0.5859], ["Si", 0.3297, 0.6701, 0.5864], ["Si", 0.3303, 0.1722, 0.586], ["Si", 0.4999, 0.5077, 0.5877], ["Si", 0.6706, 0.839, 0.5884], ["Si", 0.503, 0.0077, 0.5847], ["Si", 0.6633, 0.3326, 0.5854], ["Si", 0.8425, 0.6681, 0.5871], ["Si", 0.8398, 0.1725, 0.5847], ["C", 0.1657, 0.6692, 0.5722], ["C", 0.3369, 0.0082, 0.5717], ["C", 0.1659, 0.1705, 0.5721], ["C", 0.3345, 0.5065, 0.5728], ["C", 0.5006, 0.8359, 0.5742], ["C", 0.4989, 0.3388, 0.5733], ["C", 0.6728, 0.6717, 0.5751], ["C", 0.8339, 0.0018, 0.5728], ["C", 0.6706, 0.1704, 0.5717], ["C", 0.8306, 0.4992, 0.5721], ["C", 0.0045, 0.836, 0.5729], ["C", 0.0032, 0.337, 0.5713], ["Si", 0.1667, 0.6669, 0.5318], ["Si", 0.3337, 0.0018, 0.5317], ["Si", 0.1665, 0.1674, 0.5321], ["Si", 0.3335, 0.5012, 0.5324], ["Si", 0.5002, 0.8333, 0.5327], ["Si", 0.4995, 0.3345, 0.5325], ["Si", 0.668, 0.6677, 0.5332], ["Si", 0.833, 0.9998, 0.5323], ["Si", 0.6674, 0.1674, 0.5317], ["Si", 0.8323, 0.4997, 0.5319], ["Si", 0.0006, 0.8335, 0.5323], ["Si", 0.0007, 0.3338, 0.5315], ["C", 0.1667, 0.5, 0.5187], ["C", 0.3333, 0.8333, 0.5187], ["C", 0.1667, 1.0, 0.5187], ["C", 0.3333, 0.3333, 0.5187], ["C", 0.5, 0.6667, 0.5187], ["C", 0.5, 0.1667, 0.5187], ["C", 0.6667, 0.5, 0.5187], ["C", 0.8333, 0.8333, 0.5187], ["C", 0.6667, 1.0, 0.5187], ["C", 0.8333, 0.3333, 0.5187], ["C", 0.0, 0.6667, 0.5187], ["C", 0.0, 0.1667, 0.5187], ["Si", 0.1667, 0.5, 0.4782], ["Si", 0.3333, 0.8333, 0.4782], ["Si", 0.1667, 1.0, 0.4782], ["Si", 0.3333, 0.3333, 0.4782], ["Si", 0.5, 0.6667, 0.4782], ["Si", 0.5, 0.1667, 0.4782], ["Si", 0.6667, 0.5, 0.4782], ["Si", 0.8333, 0.8333, 0.4782], ["Si", 0.6667, 1.0, 0.4782], ["Si", 0.8333, 0.3333, 0.4782], ["Si", 0.0, 0.6667, 0.4782], ["Si", 0.0, 0.1667, 0.4782], ["C", 0.1667, 0.6667, 0.4647], ["C", 0.3333, 0.0, 0.4647], ["C", 0.1667, 0.1667, 0.4647], ["C", 0.3333, 0.5, 0.4647], ["C", 0.5, 0.8333, 0.4647], ["C", 0.5, 0.3333, 0.4647], ["C", 0.6667, 0.6667, 0.4647], ["C", 0.8333, 0.0, 0.4647], ["C", 0.6667, 0.1667, 0.4647], ["C", 0.8333, 0.5, 0.4647], ["C", 0.0, 0.8333, 0.4647], ["C", 0.0, 0.3333, 0.4647], ["Si", 0.1667, 0.6667, 0.4244], ["Si", 0.3333, 0.0, 0.4244], ["Si", 0.1667, 0.1667, 0.4244], ["Si", 0.3333, 0.5, 0.4244], ["Si", 0.5, 0.8333, 0.4244], ["Si", 0.5, 0.3333, 0.4244], ["Si", 0.6667, 0.6667, 0.4244], ["Si", 0.8333, 0.0, 0.4244], ["Si", 0.6667, 0.1667, 0.4244], ["Si", 0.8333, 0.5, 0.4244], ["Si", 0.0, 0.8333, 0.4244], ["Si", 0.0, 0.3333, 0.4244], ["C", 1.0, 0.5, 0.411], ["C", 0.1667, 0.8333, 0.411], ["C", 0.0, 0.0, 0.411], ["C", 0.1667, 0.3333, 0.411], ["C", 0.3333, 0.6667, 0.411], ["C", 0.3333, 0.1667, 0.411], ["C", 0.5, 0.5, 0.411], ["C", 0.6667, 0.8333, 0.411], ["C", 0.5, 1.0, 0.411], ["C", 0.6667, 0.3333, 0.411], ["C", 0.8333, 0.6667, 0.411], ["C", 0.8333, 0.1667, 0.411], ["Si", 1.0, 0.5, 0.3706], ["Si", 0.1667, 0.8333, 0.3706], ["Si", 0.0, 0.0, 0.3706], ["Si", 0.1667, 0.3333, 0.3706], ["Si", 0.3333, 0.6667, 0.3706], ["Si", 0.3333, 0.1667, 0.3706], ["Si", 0.5, 0.5, 0.3706], ["Si", 0.6667, 0.8333, 0.3706], ["Si", 0.5, 1.0, 0.3706], ["Si", 0.6667, 0.3333, 0.3706], ["Si", 0.8333, 0.6667, 0.3706], ["Si", 0.8333, 0.1667, 0.3706], ["C", 0.1667, 0.6667, 0.3571], ["C", 0.3333, 0.0, 0.3571], ["C", 0.1667, 0.1667, 0.3571], ["C", 0.3333, 0.5, 0.3571], ["C", 0.5, 0.8333, 0.3571], ["C", 0.5, 0.3333, 0.3571], ["C", 0.6667, 0.6667, 0.3571], ["C", 0.8333, 0.0, 0.3571], ["C", 0.6667, 0.1667, 0.3571], ["C", 0.8333, 0.5, 0.3571], ["C", 0.0, 0.8333, 0.3571], ["C", 0.0, 0.3333, 0.3571], ["H", 0.1667, 0.6667, 0.3342], ["H", 0.3333, 0.0, 0.3342], ["H", 0.1667, 0.1667, 0.3342], ["H", 0.3333, 0.5, 0.3342], ["H", 0.5, 0.8333, 0.3342], ["H", 0.5, 0.3333, 0.3342], ["H", 0.6667, 0.6667, 0.3342], ["H", 0.8333, 0.0, 0.3342], ["H", 0.6667, 0.1667, 0.3342], ["H", 0.8333, 0.5, 0.3342], ["H", 0.0, 0.8333, 0.3342], ["H", 0.0, 0.3333, 0.3342], ["Si", 0.0004, 0.5041, 0.9995], ["Si", 0.1698, 0.843, 0.9991], ["Si", 0.9976, 0.0013, 0.9979], ["Si", 0.1649, 0.3383, 0.9986], ["Si", 0.3291, 0.6668, 0.0012], ["Si", 0.3398, 0.1758, 0.0004], ["Si", 0.4988, 0.502, 0.0021], ["Si", 0.6563, 0.8281, 0.9985], ["Si", 0.4996, 0.0007, 0.0025], ["Si", 0.6674, 0.3398, 0.002], ["Si", 0.837, 0.6721, 0.9997], ["Si", 0.8242, 0.1695, 0.9982], ["C", 0.165, 0.6726, 0.0132], ["C", 0.3345, 0.0059, 0.0133], ["C", 0.1674, 0.1709, 0.011], ["C", 0.3309, 0.5011, 0.014], ["C", 0.4961, 0.8324, 0.0142], ["C", 0.5005, 0.3371, 0.0154], ["C", 0.6672, 0.6693, 0.0132], ["C", 0.8277, 0.0009, 0.0106], ["C", 0.6641, 0.1699, 0.0143], ["C", 0.8357, 0.504, 0.0134], ["C", 0.0027, 0.8393, 0.0134], ["C", 0.996, 0.3333, 0.0123], ["Si", 0.1659, 0.6679, 0.0537], ["Si", 0.333, 0.0009, 0.0541], ["Si", 0.1667, 0.1676, 0.053], ["Si", 0.3325, 0.4998, 0.0541], ["Si", 0.4995, 0.8327, 0.0543], ["Si", 0.4998, 0.3336, 0.0549], ["Si", 0.6672, 0.6677, 0.0537], ["Si", 0.8322, 1.0, 0.0526], ["Si", 0.6668, 0.1674, 0.0543], ["Si", 0.8344, 0.501, 0.0539], ["Si", 0.0006, 0.8343, 0.0535], ["Si", 0.999, 0.3329, 0.0532], ["C", 0.1667, 0.5, 0.0672], ["C", 0.3333, 0.8333, 0.0672], ["C", 0.1667, 1.0, 0.0672], ["C", 0.3333, 0.3333, 0.0672], ["C", 0.5, 0.6667, 0.0672], ["C", 0.5, 0.1667, 0.0672], ["C", 0.6667, 0.5, 0.0672], ["C", 0.8333, 0.8333, 0.0672], ["C", 0.6667, 1.0, 0.0672], ["C", 0.8333, 0.3333, 0.0672], ["C", 0.0, 0.6667, 0.0672], ["C", 0.0, 0.1667, 0.0672], ["Si", 0.1667, 0.5, 0.1077], ["Si", 0.3333, 0.8333, 0.1077], ["Si", 0.1667, 1.0, 0.1077], ["Si", 0.3333, 0.3333, 0.1077], ["Si", 0.5, 0.6667, 0.1077], ["Si", 0.5, 0.1667, 0.1077], ["Si", 0.6667, 0.5, 0.1077], ["Si", 0.8333, 0.8333, 0.1077], ["Si", 0.6667, 1.0, 0.1077], ["Si", 0.8333, 0.3333, 0.1077], ["Si", 0.0, 0.6667, 0.1077], ["Si", 0.0, 0.1667, 0.1077], ["C", 0.1667, 0.6667, 0.1211], ["C", 0.3333, 0.0, 0.1211], ["C", 0.1667, 0.1667, 0.1211], ["C", 0.3333, 0.5, 0.1211], ["C", 0.5, 0.8333, 0.1211], ["C", 0.5, 0.3333, 0.1211], ["C", 0.6667, 0.6667, 0.1211], ["C", 0.8333, 0.0, 0.1211], ["C", 0.6667, 0.1667, 0.1211], ["C", 0.8333, 0.5, 0.1211], ["C", 0.0, 0.8333, 0.1211], ["C", 0.0, 0.3333, 0.1211], ["Si", 0.1667, 0.6667, 0.1615], ["Si", 0.3333, 0.0, 0.1615], ["Si", 0.1667, 0.1667, 0.1615], ["Si", 0.3333, 0.5, 0.1615], ["Si", 0.5, 0.8333, 0.1615], ["Si", 0.5, 0.3333, 0.1615], ["Si", 0.6667, 0.6667, 0.1615], ["Si", 0.8333, 0.0, 0.1615], ["Si", 0.6667, 0.1667, 0.1615], ["Si", 0.8333, 0.5, 0.1615], ["Si", 0.0, 0.8333, 0.1615], ["Si", 0.0, 0.3333, 0.1615], ["C", 1.0, 0.5, 0.1748], ["C", 0.1667, 0.8333, 0.1748], ["C", 0.0, 0.0, 0.1748], ["C", 0.1667, 0.3333, 0.1748], ["C", 0.3333, 0.6667, 0.1748], ["C", 0.3333, 0.1667, 0.1748], ["C", 0.5, 0.5, 0.1748], ["C", 0.6667, 0.8333, 0.1748], ["C", 0.5, 1.0, 0.1748], ["C", 0.6667, 0.3333, 0.1748], ["C", 0.8333, 0.6667, 0.1748], ["C", 0.8333, 0.1667, 0.1748], ["Si", 1.0, 0.5, 0.2153], ["Si", 0.1667, 0.8333, 0.2153], ["Si", 0.0, 0.0, 0.2153], ["Si", 0.1667, 0.3333, 0.2153], ["Si", 0.3333, 0.6667, 0.2153], ["Si", 0.3333, 0.1667, 0.2153], ["Si", 0.5, 0.5, 0.2153], ["Si", 0.6667, 0.8333, 0.2153], ["Si", 0.5, 1.0, 0.2153], ["Si", 0.6667, 0.3333, 0.2153], ["Si", 0.8333, 0.6667, 0.2153], ["Si", 0.8333, 0.1667, 0.2153], ["C", 0.1667, 0.6667, 0.2288], ["C", 0.3333, 0.0, 0.2288], ["C", 0.1667, 0.1667, 0.2288], ["C", 0.3333, 0.5, 0.2288], ["C", 0.5, 0.8333, 0.2288], ["C", 0.5, 0.3333, 0.2288], ["C", 0.6667, 0.6667, 0.2288], ["C", 0.8333, 0.0, 0.2288], ["C", 0.6667, 0.1667, 0.2288], ["C", 0.8333, 0.5, 0.2288], ["C", 0.0, 0.8333, 0.2288], ["C", 0.0, 0.3333, 0.2288], ["H", 0.1667, 0.6667, 0.2517], ["H", 0.3333, 0.0, 0.2517], ["H", 0.1667, 0.1667, 0.2517], ["H", 0.3333, 0.5, 0.2517], ["H", 0.5, 0.8333, 0.2517], ["H", 0.5, 0.3333, 0.2517], ["H", 0.6667, 0.6667, 0.2517], ["H", 0.8333, 0.0, 0.2517], ["H", 0.6667, 0.1667, 0.2517], ["H", 0.8333, 0.5, 0.2517], ["H", 0.0, 0.8333, 0.2517], ["H", 0.0, 0.3333, 0.2517], ["O", 0.8829, 0.1097, 0.8563], ["Si", 0.6402, 0.0865, 0.9435], ["O", 0.4577, 0.1586, 0.6633], ["Si", 0.8246, 0.8477, 0.7438], ["Si", 0.5518, 0.536, 0.8986], ["Ga", 0.3536, 0.0341, 0.9402], ["Ga", 0.0221, 0.0806, 0.8418], ["O", 0.9736, 0.5224, 0.7165], ["O", 0.8197, 0.7932, 0.6649], ["O", 0.5963, 0.0054, 0.7086], ["Si", 0.3019, 0.6018, 0.838], ["O", 0.3179, 0.1628, 0.7749], ["O", 0.5847, 0.6829, 0.9151], ["O", 0.5601, 0.5856, 0.7694], ["O", 0.173, 0.7579, 0.8935], ["Si", 0.0258, 0.1449, 0.7298], ["Ga", 0.3219, 0.4854, 0.6409], ["Si", 0.3146, 0.3542, 0.8577], ["O", 0.0347, 0.7659, 0.8095], ["O", 0.2237, 0.0385, 0.9156], ["O", 0.2941, 0.4111, 0.7808], ["O", 0.1858, 0.1902, 0.871], ["O", 0.1583, 0.1829, 0.8156], ["Si", 0.5883, 0.5602, 0.7361], ["O", 0.3458, 0.323, 0.6689], ["O", 0.2849, 0.5143, 0.6775], ["O", 0.0225, 0.5071, 0.9645], ["O", 0.7864, 0.1736, 0.9637], ["O", 0.1603, 0.2617, 0.7104], ["O", 0.3719, 0.8594, 0.6668], ["Si", 0.7156, 0.8581, 0.6573], ["O", 0.0047, 0.0011, 0.6197], ["O", 0.1722, 0.0393, 0.6699], ["Ga", 0.9947, 0.839, 0.946], ["Si", 0.3396, 0.7976, 0.7521], ["O", 0.8241, 0.4073, 0.7788], ["O", 0.308, 0.6451, 0.9666], ["O", 0.3059, 0.9419, 0.8075], ["O", 0.0779, 0.1742, 0.7627], ["O", 0.3574, 0.773, 0.7183], ["O", 0.3436, 0.6805, 0.8689], ["Si", 0.4206, 0.5801, 0.7841], ["Si", 0.5667, 0.8056, 0.9312], ["O", 0.2055, 0.6588, 0.8212], ["Si", 0.5279, 0.3636, 0.9521], ["O", 0.6594, 0.353, 0.9671], ["O", 0.8763, 0.7693, 0.7676], ["O", 0.6482, 0.311, 0.6204], ["Si", 0.2767, 0.6897, 0.8992], ["Si", 0.894, 0.7756, 0.8024], ["Ga", 0.7562, 0.961, 0.7976], ["O", 0.6895, 0.1538, 0.6599], ["O", 0.9542, 0.3232, 0.6725], ["O", 0.8874, 0.164, 0.7232], ["O", 0.2096, 0.8517, 0.6194], ["O", 0.5067, 0.0248, 0.6194], ["O", 0.6728, 0.9778, 0.9248], ["O", 0.7502, 0.9269, 0.7607], ["O", 0.437, 0.6292, 0.8174], ["Si", 0.1667, 0.5096, 0.9512], ["Si", 0.8495, 0.1825, 0.6531], ["O", 0.7019, 0.7225, 0.7238], ["O", 0.0927, 0.9277, 0.8663], ["Si", 0.8868, 0.4086, 0.6909], ["O", 0.1642, 0.3634, 0.9635], ["O", 0.4099, 0.9737, 0.7575], ["O", 0.8751, 0.6601, 0.6218], ["Si", 0.2171, 0.2351, 0.7842], ["O", 0.9609, 0.9696, 0.7247], ["Si", 0.0312, 0.7687, 0.8836], ["Si", 0.7203, 0.2399, 0.787], ["Si", 0.5729, 0.1655, 0.6405], ["Si", 0.4738, 0.8586, 0.693], ["O", 0.3887, 0.4519, 0.8865], ["O", 0.6422, 0.9263, 0.8278], ["O", 0.7639, 0.6515, 0.8206], ["O", 0.4936, 0.4802, 0.9674], ["O", 0.9438, 0.7734, 0.9107], ["O", 0.6685, 0.582, 0.8738], ["Si", 0.2518, 0.7665, 0.6432], ["Si", 0.3937, 0.0678, 0.7837], ["O", 0.412, 0.7905, 0.9203], ["O", 0.8528, 0.6809, 0.9656], ["O", 0.4047, 0.7071, 0.7679], ["O", 0.1858, 0.874, 0.9632], ["O", 0.3798, 0.2001, 0.964], ["O", 0.6644, 0.4654, 0.7346], ["Si", 0.2348, 0.0691, 0.8815], ["O", 0.094, 0.6752, 0.6585], ["O", 0.2244, 0.4285, 0.8444], ["O", 0.984, 0.4901, 0.6189], ["O", 0.7468, 0.2898, 0.7105], ["O", 0.9069, 0.9307, 0.8126], ["O", 0.1814, 0.7343, 0.7677], ["O", 0.1709, 0.3469, 0.6204], ["O", 0.1818, 0.5369, 0.9172], ["Si", 0.7347, 0.0889, 0.842], ["O", 0.5564, 0.4137, 0.9196], ["O", 0.9301, 0.641, 0.8622], ["O", 0.6397, 0.1395, 0.858], ["O", 0.7146, 0.3999, 0.8417], ["O", 0.5451, 0.1416, 0.9261], ["O", 0.4876, 0.5216, 0.6221], ["O", 0.612, 0.799, 0.9647], ["Ga", 0.8277, 0.4672, 0.7427], ["O", 0.5725, 0.8012, 0.6769], ["Si", 0.7651, 0.5627, 0.8493], ["Si", 0.3155, 0.169, 0.6555], ["Ga", 0.9935, 0.9481, 0.6563], ["O", 0.8459, 0.0343, 0.6639], ["O", 0.8613, 0.1882, 0.619], ["Si", 0.94, 0.5784, 0.6414], ["O", 0.6887, 0.1469, 0.7579], ["O", 0.7972, 0.1747, 0.8084], ["O", 0.3197, 0.1742, 0.6208], ["O", 0.3859, 0.1041, 0.8695], ["O", 0.6722, 0.8487, 0.6236], ["O", 0.5525, 0.1848, 0.7984], ["O", 0.3101, 0.6701, 0.6233], ["Ga", 0.5402, 0.2389, 0.8488], ["Si", 0.304, 0.3963, 0.6961], ["O", 0.4351, 0.4789, 0.7187], ["Si", 0.7255, 0.14, 0.725], ["Si", 0.1832, 0.7719, 0.8019], ["O", 0.8314, 0.479, 0.6664], ["O", 0.9988, 0.9942, 0.9635], ["O", 0.5008, 0.9947, 0.9673], ["O", 0.4326, 0.3378, 0.8398]]}, "structure_after_r2scan": {"lattice_angstrom": [[9.228, 5.328, 0.0], [-9.228, 5.328, 0.0], [0.0, 0.0, 46.775]], "sites_fractional": [["Si", 0.9961, 0.4934, 0.5842], ["Si", 0.1748, 0.8364, 0.585], ["Si", 0.0009, 0.9982, 0.5858], ["Si", 0.1667, 0.3333, 0.586], ["Si", 0.3289, 0.6651, 0.5864], ["Si", 0.3296, 0.1666, 0.5856], ["Si", 0.4986, 0.5025, 0.5879], ["Si", 0.6695, 0.8339, 0.5879], ["Si", 0.5026, 0.0032, 0.5845], ["Si", 0.6626, 0.3279, 0.5854], ["Si", 0.8417, 0.663, 0.5873], ["Si", 0.8389, 0.1674, 0.5846], ["C", 0.1647, 0.6646, 0.5724], ["C", 0.3363, 0.0035, 0.5716], ["C", 0.1651, 0.1662, 0.5722], ["C", 0.3338, 0.5022, 0.5728], ["C", 0.4997, 0.8317, 0.5742], ["C", 0.4984, 0.3346, 0.5734], ["C", 0.6719, 0.667, 0.5752], ["C", 0.833, 0.9975, 0.5726], ["C", 0.6702, 0.1665, 0.5717], ["C", 0.8299, 0.4951, 0.5721], ["C", 0.0039, 0.8319, 0.5731], ["C", 0.0022, 0.3327, 0.5713], ["Si", 0.1664, 0.666, 0.5319], ["Si", 0.3336, 0.001, 0.5317], ["Si", 0.1662, 0.1667, 0.5321], ["Si", 0.3333, 0.5005, 0.5324], ["Si", 0.5, 0.8325, 0.5327], ["Si", 0.4995, 0.3339, 0.5326], ["Si", 0.668, 0.6667, 0.5332], ["Si", 0.8329, 0.9991, 0.5323], ["Si", 0.6675, 0.1668, 0.5317], ["Si", 0.832, 0.499, 0.532], ["Si", 0.0006, 0.8328, 0.5324], ["Si", 0.0006, 0.3331, 0.5316], ["C", 0.1667, 0.5, 0.5187], ["C", 0.3333, 0.8333, 0.5187], ["C", 0.1667, 1.0, 0.5187], ["C", 0.3333, 0.3333, 0.5187], ["C", 0.5, 0.6667, 0.5187], ["C", 0.5, 0.1667, 0.5187], ["C", 0.6667, 0.5, 0.5187], ["C", 0.8333, 0.8333, 0.5187], ["C", 0.6667, 1.0, 0.5187], ["C", 0.8333, 0.3333, 0.5187], ["C", 0.0, 0.6667, 0.5187], ["C", 0.0, 0.1667, 0.5187], ["Si", 0.1667, 0.5, 0.4782], ["Si", 0.3333, 0.8333, 0.4782], ["Si", 0.1667, 1.0, 0.4782], ["Si", 0.3333, 0.3333, 0.4782], ["Si", 0.5, 0.6667, 0.4782], ["Si", 0.5, 0.1667, 0.4782], ["Si", 0.6667, 0.5, 0.4782], ["Si", 0.8333, 0.8333, 0.4782], ["Si", 0.6667, 1.0, 0.4782], ["Si", 0.8333, 0.3333, 0.4782], ["Si", 0.0, 0.6667, 0.4782], ["Si", 0.0, 0.1667, 0.4782], ["C", 0.1667, 0.6667, 0.4647], ["C", 0.3333, 0.0, 0.4647], ["C", 0.1667, 0.1667, 0.4647], ["C", 0.3333, 0.5, 0.4647], ["C", 0.5, 0.8333, 0.4647], ["C", 0.5, 0.3333, 0.4647], ["C", 0.6667, 0.6667, 0.4647], ["C", 0.8333, 0.0, 0.4647], ["C", 0.6667, 0.1667, 0.4647], ["C", 0.8333, 0.5, 0.4647], ["C", 0.0, 0.8333, 0.4647], ["C", 0.0, 0.3333, 0.4647], ["Si", 0.1667, 0.6667, 0.4244], ["Si", 0.3333, 0.0, 0.4244], ["Si", 0.1667, 0.1667, 0.4244], ["Si", 0.3333, 0.5, 0.4244], ["Si", 0.5, 0.8333, 0.4244], ["Si", 0.5, 0.3333, 0.4244], ["Si", 0.6667, 0.6667, 0.4244], ["Si", 0.8333, 0.0, 0.4244], ["Si", 0.6667, 0.1667, 0.4244], ["Si", 0.8333, 0.5, 0.4244], ["Si", 0.0, 0.8333, 0.4244], ["Si", 0.0, 0.3333, 0.4244], ["C", 1.0, 0.5, 0.411], ["C", 0.1667, 0.8333, 0.411], ["C", 0.0, 0.0, 0.411], ["C", 0.1667, 0.3333, 0.411], ["C", 0.3333, 0.6667, 0.411], ["C", 0.3333, 0.1667, 0.411], ["C", 0.5, 0.5, 0.411], ["C", 0.6667, 0.8333, 0.411], ["C", 0.5, 1.0, 0.411], ["C", 0.6667, 0.3333, 0.411], ["C", 0.8333, 0.6667, 0.411], ["C", 0.8333, 0.1667, 0.411], ["Si", 1.0, 0.5, 0.3706], ["Si", 0.1667, 0.8333, 0.3706], ["Si", 0.0, 0.0, 0.3706], ["Si", 0.1667, 0.3333, 0.3706], ["Si", 0.3333, 0.6667, 0.3706], ["Si", 0.3333, 0.1667, 0.3706], ["Si", 0.5, 0.5, 0.3706], ["Si", 0.6667, 0.8333, 0.3706], ["Si", 0.5, 1.0, 0.3706], ["Si", 0.6667, 0.3333, 0.3706], ["Si", 0.8333, 0.6667, 0.3706], ["Si", 0.8333, 0.1667, 0.3706], ["C", 0.1667, 0.6667, 0.3571], ["C", 0.3333, 0.0, 0.3571], ["C", 0.1667, 0.1667, 0.3571], ["C", 0.3333, 0.5, 0.3571], ["C", 0.5, 0.8333, 0.3571], ["C", 0.5, 0.3333, 0.3571], ["C", 0.6667, 0.6667, 0.3571], ["C", 0.8333, 0.0, 0.3571], ["C", 0.6667, 0.1667, 0.3571], ["C", 0.8333, 0.5, 0.3571], ["C", 0.0, 0.8333, 0.3571], ["C", 0.0, 0.3333, 0.3571], ["H", 0.1667, 0.6667, 0.3342], ["H", 0.3333, 0.0, 0.3342], ["H", 0.1667, 0.1667, 0.3342], ["H", 0.3333, 0.5, 0.3342], ["H", 0.5, 0.8333, 0.3342], ["H", 0.5, 0.3333, 0.3342], ["H", 0.6667, 0.6667, 0.3342], ["H", 0.8333, 0.0, 0.3342], ["H", 0.6667, 0.1667, 0.3342], ["H", 0.8333, 0.5, 0.3342], ["H", 0.0, 0.8333, 0.3342], ["H", 0.0, 0.3333, 0.3342], ["Si", 0.0004, 0.5015, 0.9996], ["Si", 0.1692, 0.8391, 0.9995], ["Si", 0.9977, 0.9983, 0.9976], ["Si", 0.1648, 0.3358, 0.9989], ["Si", 0.3292, 0.6644, 0.0012], ["Si", 0.3395, 0.1729, 0.0003], ["Si", 0.4986, 0.4993, 0.0018], ["Si", 0.6567, 0.8254, 0.9983], ["Si", 0.4995, 0.998, 0.0023], ["Si", 0.6677, 0.3375, 0.0021], ["Si", 0.8366, 0.6694, 0.9997], ["Si", 0.8244, 0.1663, 0.9982], ["C", 0.1652, 0.67, 0.0134], ["C", 0.3348, 0.0035, 0.0132], ["C", 0.1672, 0.1684, 0.0109], ["C", 0.3315, 0.4992, 0.014], ["C", 0.4967, 0.8307, 0.014], ["C", 0.5002, 0.3347, 0.0153], ["C", 0.6668, 0.6668, 0.013], ["C", 0.8282, 0.9985, 0.0105], ["C", 0.664, 0.1675, 0.0141], ["C", 0.8357, 0.5019, 0.0135], ["C", 0.0022, 0.8367, 0.0135], ["C", 0.9956, 0.3307, 0.0124], ["Si", 0.1658, 0.6675, 0.0537], ["Si", 0.3332, 0.0006, 0.0539], ["Si", 0.1667, 0.1671, 0.0529], ["Si", 0.3328, 0.4996, 0.054], ["Si", 0.4995, 0.8323, 0.0541], ["Si", 0.4997, 0.3332, 0.0547], ["Si", 0.667, 0.6671, 0.0535], ["Si", 0.8322, 0.9994, 0.0525], ["Si", 0.6666, 0.1669, 0.0542], ["Si", 0.8344, 0.5006, 0.0538], ["Si", 0.0005, 0.8338, 0.0535], ["Si", 0.9987, 0.3322, 0.0532], ["C", 0.1667, 0.5, 0.0672], ["C", 0.3333, 0.8333, 0.0672], ["C", 0.1667, 1.0, 0.0672], ["C", 0.3333, 0.3333, 0.0672], ["C", 0.5, 0.6667, 0.0672], ["C", 0.5, 0.1667, 0.0672], ["C", 0.6667, 0.5, 0.0672], ["C", 0.8333, 0.8333, 0.0672], ["C", 0.6667, 1.0, 0.0672], ["C", 0.8333, 0.3333, 0.0672], ["C", 0.0, 0.6667, 0.0672], ["C", 0.0, 0.1667, 0.0672], ["Si", 0.1667, 0.5, 0.1077], ["Si", 0.3333, 0.8333, 0.1077], ["Si", 0.1667, 1.0, 0.1077], ["Si", 0.3333, 0.3333, 0.1077], ["Si", 0.5, 0.6667, 0.1077], ["Si", 0.5, 0.1667, 0.1077], ["Si", 0.6667, 0.5, 0.1077], ["Si", 0.8333, 0.8333, 0.1077], ["Si", 0.6667, 1.0, 0.1077], ["Si", 0.8333, 0.3333, 0.1077], ["Si", 0.0, 0.6667, 0.1077], ["Si", 0.0, 0.1667, 0.1077], ["C", 0.1667, 0.6667, 0.1211], ["C", 0.3333, 0.0, 0.1211], ["C", 0.1667, 0.1667, 0.1211], ["C", 0.3333, 0.5, 0.1211], ["C", 0.5, 0.8333, 0.1211], ["C", 0.5, 0.3333, 0.1211], ["C", 0.6667, 0.6667, 0.1211], ["C", 0.8333, 0.0, 0.1211], ["C", 0.6667, 0.1667, 0.1211], ["C", 0.8333, 0.5, 0.1211], ["C", 0.0, 0.8333, 0.1211], ["C", 0.0, 0.3333, 0.1211], ["Si", 0.1667, 0.6667, 0.1615], ["Si", 0.3333, 0.0, 0.1615], ["Si", 0.1667, 0.1667, 0.1615], ["Si", 0.3333, 0.5, 0.1615], ["Si", 0.5, 0.8333, 0.1615], ["Si", 0.5, 0.3333, 0.1615], ["Si", 0.6667, 0.6667, 0.1615], ["Si", 0.8333, 0.0, 0.1615], ["Si", 0.6667, 0.1667, 0.1615], ["Si", 0.8333, 0.5, 0.1615], ["Si", 0.0, 0.8333, 0.1615], ["Si", 0.0, 0.3333, 0.1615], ["C", 1.0, 0.5, 0.1748], ["C", 0.1667, 0.8333, 0.1748], ["C", 0.0, 0.0, 0.1748], ["C", 0.1667, 0.3333, 0.1748], ["C", 0.3333, 0.6667, 0.1748], ["C", 0.3333, 0.1667, 0.1748], ["C", 0.5, 0.5, 0.1748], ["C", 0.6667, 0.8333, 0.1748], ["C", 0.5, 1.0, 0.1748], ["C", 0.6667, 0.3333, 0.1748], ["C", 0.8333, 0.6667, 0.1748], ["C", 0.8333, 0.1667, 0.1748], ["Si", 1.0, 0.5, 0.2153], ["Si", 0.1667, 0.8333, 0.2153], ["Si", 0.0, 0.0, 0.2153], ["Si", 0.1667, 0.3333, 0.2153], ["Si", 0.3333, 0.6667, 0.2153], ["Si", 0.3333, 0.1667, 0.2153], ["Si", 0.5, 0.5, 0.2153], ["Si", 0.6667, 0.8333, 0.2153], ["Si", 0.5, 1.0, 0.2153], ["Si", 0.6667, 0.3333, 0.2153], ["Si", 0.8333, 0.6667, 0.2153], ["Si", 0.8333, 0.1667, 0.2153], ["C", 0.1667, 0.6667, 0.2288], ["C", 0.3333, 0.0, 0.2288], ["C", 0.1667, 0.1667, 0.2288], ["C", 0.3333, 0.5, 0.2288], ["C", 0.5, 0.8333, 0.2288], ["C", 0.5, 0.3333, 0.2288], ["C", 0.6667, 0.6667, 0.2288], ["C", 0.8333, 0.0, 0.2288], ["C", 0.6667, 0.1667, 0.2288], ["C", 0.8333, 0.5, 0.2288], ["C", 0.0, 0.8333, 0.2288], ["C", 0.0, 0.3333, 0.2288], ["H", 0.1667, 0.6667, 0.2517], ["H", 0.3333, 0.0, 0.2517], ["H", 0.1667, 0.1667, 0.2517], ["H", 0.3333, 0.5, 0.2517], ["H", 0.5, 0.8333, 0.2517], ["H", 0.5, 0.3333, 0.2517], ["H", 0.6667, 0.6667, 0.2517], ["H", 0.8333, 0.0, 0.2517], ["H", 0.6667, 0.1667, 0.2517], ["H", 0.8333, 0.5, 0.2517], ["H", 0.0, 0.8333, 0.2517], ["H", 0.0, 0.3333, 0.2517], ["O", 0.8881, 0.0754, 0.8557], ["Si", 0.6433, 0.0805, 0.9429], ["O", 0.4572, 0.1477, 0.6631], ["Si", 0.8242, 0.8167, 0.7433], ["Si", 0.5576, 0.5282, 0.8984], ["Ga", 0.3598, 0.0266, 0.9412], ["Ga", 0.0254, 0.0389, 0.8426], ["O", 0.9735, 0.5021, 0.7173], ["O", 0.8167, 0.7795, 0.6644], ["O", 0.5977, 0.9844, 0.7079], ["Si", 0.3018, 0.5734, 0.8375], ["O", 0.3185, 0.1262, 0.7756], ["O", 0.5921, 0.6764, 0.9147], ["O", 0.5605, 0.5561, 0.7693], ["O", 0.1773, 0.7463, 0.8918], ["Si", 0.0266, 0.1157, 0.7303], ["Ga", 0.3199, 0.4731, 0.6415], ["Si", 0.322, 0.3346, 0.8588], ["O", 0.0317, 0.7287, 0.8087], ["O", 0.2292, 0.0214, 0.9157], ["O", 0.2965, 0.3745, 0.7817], ["O", 0.1973, 0.1746, 0.8726], ["O", 0.1606, 0.1453, 0.8165], ["Si", 0.587, 0.5303, 0.7359], ["O", 0.3367, 0.3023, 0.6683], ["O", 0.2825, 0.4947, 0.6786], ["O", 0.023, 0.504, 0.9646], ["O", 0.7864, 0.1661, 0.9636], ["O", 0.1601, 0.2362, 0.7111], ["O", 0.3702, 0.8464, 0.6671], ["Si", 0.7133, 0.845, 0.6566], ["O", 0.0002, 0.9942, 0.6198], ["O", 0.1704, 0.0165, 0.6685], ["Ga", 0.999, 0.833, 0.9464], ["Si", 0.3392, 0.7649, 0.7518], ["O", 0.8212, 0.3759, 0.7794], ["O", 0.3072, 0.6421, 0.9665], ["O", 0.3046, 0.9057, 0.8079], ["O", 0.0797, 0.1394, 0.7631], ["O", 0.359, 0.7493, 0.7179], ["O", 0.34, 0.6566, 0.8681], ["Si", 0.4188, 0.5453, 0.784], ["Si", 0.5703, 0.7975, 0.9306], ["O", 0.2009, 0.6218, 0.8202], ["Si", 0.5288, 0.3586, 0.9521], ["O", 0.6606, 0.3501, 0.9673], ["O", 0.8758, 0.7353, 0.7667], ["O", 0.6481, 0.3053, 0.6205], ["Si", 0.2787, 0.6758, 0.8982], ["Si", 0.8919, 0.7395, 0.8015], ["Ga", 0.7578, 0.9267, 0.798], ["O", 0.6908, 0.1479, 0.6599], ["O", 0.9566, 0.3083, 0.6725], ["O", 0.889, 0.1361, 0.7235], ["O", 0.2111, 0.8457, 0.6195], ["O", 0.508, 0.0191, 0.6193], ["O", 0.6745, 0.9702, 0.9244], ["O", 0.7501, 0.8939, 0.761], ["O", 0.4372, 0.6015, 0.8169], ["Si", 0.1664, 0.5051, 0.9514], ["Si", 0.8479, 0.1694, 0.6529], ["O", 0.7009, 0.6922, 0.7234], ["O", 0.0924, 0.9144, 0.8662], ["Si", 0.8886, 0.392, 0.6912], ["O", 0.1642, 0.3598, 0.9638], ["O", 0.4143, 0.94, 0.7586], ["O", 0.8754, 0.6519, 0.622], ["Si", 0.2178, 0.1984, 0.785], ["O", 0.9604, 0.9405, 0.7244], ["Si", 0.0322, 0.7536, 0.8837], ["Si", 0.7211, 0.2071, 0.787], ["Si", 0.5745, 0.1592, 0.6403], ["Si", 0.4722, 0.839, 0.6925], ["O", 0.3945, 0.4422, 0.8864], ["O", 0.6442, 0.8957, 0.8281], ["O", 0.7605, 0.6141, 0.8194], ["O", 0.4931, 0.4747, 0.9671], ["O", 0.9505, 0.7624, 0.9112], ["O", 0.6731, 0.5731, 0.8733], ["Si", 0.2504, 0.7575, 0.643], ["Si", 0.3956, 0.033, 0.7846], ["O", 0.4154, 0.7784, 0.9189], ["O", 0.8532, 0.6774, 0.9656], ["O", 0.3962, 0.6653, 0.7666], ["O", 0.1853, 0.8676, 0.9638], ["O", 0.3813, 0.1948, 0.9637], ["O", 0.6617, 0.434, 0.7347], ["Si", 0.242, 0.0519, 0.8818], ["O", 0.0926, 0.6664, 0.6582], ["O", 0.2277, 0.401, 0.8442], ["O", 0.9802, 0.4795, 0.6189], ["O", 0.752, 0.2679, 0.7109], ["O", 0.9068, 0.8939, 0.8124], ["O", 0.1805, 0.7039, 0.767], ["O", 0.1689, 0.3409, 0.6205], ["O", 0.1817, 0.5276, 0.9173], ["Si", 0.7401, 0.0586, 0.8421], ["O", 0.5613, 0.4066, 0.9196], ["O", 0.9312, 0.6278, 0.8622], ["O", 0.6479, 0.1126, 0.8582], ["O", 0.7197, 0.3762, 0.8459], ["O", 0.5503, 0.1373, 0.9256], ["O", 0.4853, 0.5139, 0.6223], ["O", 0.6119, 0.7934, 0.9644], ["Ga", 0.8261, 0.4392, 0.7435], ["O", 0.568, 0.7801, 0.6758], ["Si", 0.7648, 0.5404, 0.8499], ["Si", 0.3123, 0.1512, 0.6548], ["Ga", 0.9918, 0.9279, 0.655], ["O", 0.8391, 0.0197, 0.664], ["O", 0.8596, 0.1776, 0.619], ["Si", 0.9377, 0.5671, 0.6416], ["O", 0.6905, 0.118, 0.7575], ["O", 0.7989, 0.1423, 0.8082], ["O", 0.3183, 0.1632, 0.6203], ["O", 0.3859, 0.071, 0.8688], ["O", 0.67, 0.8396, 0.6231], ["O", 0.5541, 0.15, 0.7991], ["O", 0.3079, 0.6611, 0.6234], ["Ga", 0.5469, 0.2122, 0.8508], ["Si", 0.3004, 0.3731, 0.6963], ["O", 0.4334, 0.4505, 0.7187], ["Si", 0.7286, 0.1159, 0.7246], ["Si", 0.1812, 0.7376, 0.8013], ["O", 0.8338, 0.4661, 0.6672], ["O", 0.9993, 0.9882, 0.9632], ["O", 0.4997, 0.9893, 0.9667], ["O", 0.4417, 0.3158, 0.842]]}, "definitions": "The barrier for holes is the channel's valence edge less the insulator's, and that for electrons is the insulator's conduction edge less the channel's. By our own rule, the glass's valence edge passes over one filled level for every 20 anions, which in oxides usually puts it 0.2 to 0.7 eV under the highest, and with nitrogen can put it further. Its conduction edge passes over up to as many empty levels that are spread over fewer than ten atoms.", "run_times": ["r²SCAN and HSE06 on the channel's crystal (8 atoms): 8 s on 16 vCPUs (Intel Xeon).", "melt, quench and vibrations of the glass with PET-MAD, 6 runs (116 atoms): 928 to 2,333 s each on 4 vCPUs (AMD EPYC, Intel Xeon).", "r²SCAN relaxation of the glass in the DFT code, 6 runs (116 atoms): 116 to 770 s each on 16 vCPUs (AMD EPYC, Intel Xeon).", "levels of the glass in the DFT code, once with HSE06 and twice with dielectric-dependent PBE0, 6 runs (116 atoms): 387 to 1,150 s each on 16 vCPUs (AMD EPYC, Intel Xeon).", "melt and quench of the insulator on the channel with PET-MAD, 10 runs (296 atoms): 733 to 2,081 s each on 16 vCPUs (AMD EPYC, Intel Xeon).", "r²SCAN relaxation of the stack in the DFT code, 10 runs (392 atoms): 234 to 680 s each on 16 vCPUs (Intel Xeon)."]}